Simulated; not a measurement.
{"formula": "Ba3Al2SnSi", "space_group": "Imm2", "property": "plasma frequency and Fermi velocity", "method": {"name": "r²SCAN", "program": "The DFT code and BoltzTraP2 26.3.1", "known_error": "In our tests on 28 metals, its plasma frequencies missed the measured ones by 13% in the median and were mostly too high, most of all in the magnets Fe and FeSn, at 1.7 and 2.6 times the measured."}, "notes": ["BoltzTraP2 interpolated the bands from 420 irreducible k-points. The sums over the Fermi surface are at 300 K, without spin–orbit coupling. The plasma frequency is Drude's, unscreened. All electrons are taken to have one mean free path λ, which isn't calculated. Correlations that make electrons heavier are left out."], "values": {"plasma_frequency_eV": 2.02, "rms_fermi_velocity_1e5_m_per_s": 3.79, "resistivity_times_mean_free_path_1e-16_ohm_m2": 47.7, "lowest_plasma_frequency_eV": 0.61, "highest_plasma_frequency_eV": 2.81, "resistivity_times_mean_free_path_along_best_axis_1e-16_ohm_m2": 25.8, "resistivity_times_mean_free_path_along_worst_axis_1e-16_ohm_m2": 457}, "structure": {"cell": {"a": 4.46, "b": 5.221, "c": 20.36}, "sites": [["Ba", "2a", 0, 0, 0], ["Ba", "2a", 0, 0, 0.367], ["Ba", "2b", 0, 0.5, 0.6773], ["Al", "2b", 0, 0.5, 0.1134], ["Al", "2b", 0, 0.5, 0.2396], ["Sn", "2a", 0, 0, 0.8161], ["Si", "2a", 0, 0, 0.5476]], "relaxed_in": "r²SCAN", "starting_structure": "a calculated one from the Open Quantum Materials Database"}, "ground_state": {"method": "r²SCAN", "program": "dft", "energy_above_hull_meV_per_atom": 23, "magnetic_order": "none"}, "notes_on_the_results": {"notes": ["The plasma frequency is 2.81 eV along a, 1.99 along b and 0.61 along c, with a root mean square of 2.02. On their own k-mesh, these sums have 0.37 states per eV and atom at the Fermi level.", "The resistivity times λ is 25.8 × 10⁻¹⁶ Ω m² along a, 45.3 along b and 457 along c, with a harmonic mean of 47.7."]}, "run_times": {"this_property": ["r²SCAN single point with band energies (7 atoms, 240 k-points, bands at 65 k-points): 22 s on 4 vCPUs (AMD EPYC).", "r²SCAN single point with band energies, 4 runs (7 atoms, 240 k-points): from 9 s (bands at 420 k-points) to 14 s (bands at 320 k-points) on 16 vCPUs (AMD EPYC), summing to 46 s.", "BoltzTraP2, band interpolation and Boltzmann transport, 3 runs (7 atoms, 3 bands): from 2 s (65 irreducible k-points) to 3 s (420 irreducible k-points) on 4 vCPUs (AMD EPYC), summing to 8 s.", "Together these used 14 vCPU-minutes."]}}